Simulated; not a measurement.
{"formula": "AgCrTiS4", "space_group": "P2/m", "property": "band gap", "method": {"name": "HSE06, without phonons or spin–orbit coupling", "program": "dft", "known_error": "In our tests on 44 magnetic insulators of 3d metals, HSE06 missed the measured gap, mostly an edge of absorption, by 0.7 eV on average, and was usually too wide."}, "notes": ["Whether the gap is direct is judged in the zone of the magnetic cell, which is twice as large as the crystal's primitive cell and folds its bands.", "HSE06 can open a false gap in a magnetic chalcogenide, pnictide or intermetallic compound of V, Cr, Fe, Co or Ni that is really a metal, or make a real gap far too wide: in one of our tests three times the measured one.", "The remaining notes are on the crystal's structure and ground state.", "r²SCAN can choose the wrong magnetic order, or give one to a crystal that really has none."], "caution": "The crystal's structure or ground state is in some doubt; see the notes after the results.", "values": {"band_gap_eV": 0.7, "gap_type": "direct", "least_direct_gap_eV": 0.7}, "structure": {"cell": {"a": 5.958, "b": 3.479, "c": 6.441, "beta": 91.89}, "sites": [["Ag", "1a", 0, 0, 0], ["Cr", "1c", 0, 0, 0.5], ["Ti", "1h", 0.5, 0.5, 0.5], ["S", "2m", 0.3272, 0, 0.2854], ["S", "2n", 0.172, 0.5, 0.713]], "relaxed_in": "r²SCAN", "starting_structure": "a calculated one from the Materials Project"}, "ground_state": {"method": "r²SCAN", "program": "dft", "energy_above_hull_meV_per_atom": 13, "band_gap_eV": 0.23, "magnetic_order": "antiferromagnetic"}, "notes_on_the_results": {"notes": ["The remaining notes are on the crystal's structure and ground state.", "Another structure of this formula, one from the Materials Project in space group I2_12_12_1, lies 9 meV per atom below the crystal.", "Calculated moments can open a gap as narrow as this crystal's in one that is really a metal, as r²SCAN's do in TaSe₂, though a real gap may also be wider."]}, "run_times": {"this_property": ["HSE06 single point with band energies, 2 runs (14 atoms, 30 k-points, spin-polarised): 52 s (bands at 8 k-points) and 60 s (bands at 5 k-points) on 16 vCPUs (AMD EPYC).", "PBEsol+U single point (14 atoms, 12 k-points, spin-polarised): 12 s on 4 vCPUs (AMD EPYC).", "HSE06 single point (14 atoms, 30 k-points, spin-polarised): 29 s on 16 vCPUs (AMD EPYC).", "Together these used 38 vCPU-minutes."]}}